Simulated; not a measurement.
{"formula": "Fe3SnV2(PO4)6", "space_group": "P1", "property": "plasma frequency and Fermi velocity", "method": {"name": "r²SCAN+U (U = 2.5 eV on Fe and 1 eV on V)", "program": "The DFT code and BoltzTraP2 26.3.1", "known_error": "In our tests on 28 metals, its plasma frequencies missed the measured ones by 13% in the median and were mostly too high, most of all in the magnets Fe and FeSn, at 1.7 and 2.6 times the measured."}, "notes": ["BoltzTraP2 interpolated the bands from 666 irreducible k-points. The sums over the Fermi surface are at 300 K, without spin–orbit coupling. The plasma frequency is Drude's, unscreened. All electrons are taken to have one mean free path λ, which isn't calculated. Correlations that make electrons heavier are left out.", "These figures depend on the U, and this method can leave a real Mott insulator metallic.", "These are the figures of the magnetic order that is given, and can change much with that order.", "The remaining notes are on the crystal's structure and ground state.", "r²SCAN+U can choose the wrong magnetic order, or give one to a crystal that really has none.", "With a U, an order of the d orbitals can distort a crystal far more than it really does."], "caution": "Some of these results are doubtful; see the notes after them.", "structure": {"cell": {"a": 8.44, "b": 8.45, "c": 8.48, "alpha": 61.06, "beta": 61.1, "gamma": 61.2}, "sites": [["Fe", "1a", 0, 0, 0], ["Fe", "1a", 0.2087, 0.209, 0.2058], ["Fe", "1a", 0.4993, 0.5013, 0.4999], ["Sn", "1a", 0.7101, 0.7123, 0.71], ["V", "1a", 0.3532, 0.3546, 0.3529], ["V", "1a", 0.8579, 0.8598, 0.8568], ["P", "1a", 0.108, 0.808, 0.3967], ["P", "1a", 0.3056, 0.6027, 0.9042], ["P", "1a", 0.3964, 0.1095, 0.805], ["P", "1a", 0.6019, 0.9051, 0.3041], ["P", "1a", 0.8061, 0.3975, 0.107], ["P", "1a", 0.9045, 0.3072, 0.601], ["O", "1a", 0.0337, 0.8512, 0.2453], ["O", "1a", 0.1045, 0.2953, 0.4448], ["O", "1a", 0.1096, 0.7613, 0.9176], ["O", "1a", 0.1765, 0.9625, 0.3582], ["O", "1a", 0.2456, 0.0346, 0.8459], ["O", "1a", 0.2622, 0.6075, 0.4139], ["O", "1a", 0.2928, 0.4446, 0.1015], ["O", "1a", 0.3559, 0.1773, 0.96], ["O", "1a", 0.3555, 0.5362, 0.7446], ["O", "1a", 0.4128, 0.2656, 0.6058], ["O", "1a", 0.4455, 0.1038, 0.2906], ["O", "1a", 0.4598, 0.6721, 0.8708], ["O", "1a", 0.5342, 0.7466, 0.3509], ["O", "1a", 0.5991, 0.9514, 0.7908], ["O", "1a", 0.6045, 0.4132, 0.2615], ["O", "1a", 0.6706, 0.8683, 0.4595], ["O", "1a", 0.7469, 0.3564, 0.5315], ["O", "1a", 0.7618, 0.9181, 0.1089], ["O", "1a", 0.7923, 0.601, 0.9494], ["O", "1a", 0.8491, 0.2471, 0.0314], ["O", "1a", 0.8679, 0.4609, 0.672], ["O", "1a", 0.9176, 0.1102, 0.7588], ["O", "1a", 0.9487, 0.7942, 0.5986], ["O", "1a", 0.9598, 0.357, 0.1772]], "relaxed_in": "r²SCAN+U (U = 2.5 eV on Fe and 1 eV on V)", "starting_structure": "a calculated one from the Alexandria database"}, "values": {"plasma_frequency_eV": 0.22, "rms_fermi_velocity_1e5_m_per_s": 0.29, "resistivity_times_mean_free_path_1e-16_ohm_m2": 325, "lowest_plasma_frequency_eV": 0.09, "highest_plasma_frequency_eV": 0.35, "resistivity_times_mean_free_path_along_best_axis_1e-16_ohm_m2": 129, "resistivity_times_mean_free_path_along_worst_axis_1e-16_ohm_m2": null, "spin_polarisation_of_current_percent": 100}, "ground_state": {"method": "r²SCAN+U", "program": "dft", "energy_above_hull_meV_per_atom": 53, "magnetic_order": "ferrimagnetic", "kind_of_order_is_decided_in_this_method": false}, "notes_on_the_results": {"notes": ["The plasma frequency is 0.35 eV along [11−1], 0.11 at 21° from c and 0.09 at 21° from [1−10], with a root mean square of 0.22.", "The resistivity times λ is 129 × 10⁻¹⁶ Ω m² along [11−1], 1100 at 16° from c and 1700 at 16° from [1−10], with a harmonic mean of 325. A product of over 999 isn't given as a value, since it is only rough, and the k-mesh's noise can make it far too low.", "The mean plasma frequency is 0.00 eV for the spin of the positive moments and 0.22 eV for the spin of the negative moments, which add in squares. In these sums the two spins have 0.00 and 0.27 states per eV and atom. With one relaxation time, the current's spin polarisation is 100%, in favour of the spin of the negative moments.", "A plasma frequency under 0.2 eV may be mostly the k-mesh's noise.", "The remaining notes are on the crystal's structure and ground state.", "The crystal's structure is within 0.1 Å of space group R3.", "The crystal's relaxation began in space group R3 with 36 atoms in the primitive cell, and didn't keep that symmetry.", "The magnetic order is undecided, since the lowest states are too close to rank with confidence.", "The ground state's Fermi level lies about 0.1 eV above a gap of about 0.4 eV, with 1 electron between them for every 36 atoms, and less than 0.1 eV below a gap of about 0.9 eV, with 1 hole between them for every 36 atoms.", "The crystal comes out as a metal with its U, which suits insulators: a U favours moments, and an order of charges or orbitals that would open a gap can be missed."]}, "run_times": {"this_property": ["r²SCAN+U single point with band energies, 6 runs (36 atoms, 6×6×6 k-mesh, spin-polarised): from 5.9 min (bands at 112 k-points) to 8.2 min (bands at 320 k-points) on 16 vCPUs (AMD EPYC), summing to 42 min.", "BoltzTraP2, band interpolation and Boltzmann transport, 3 runs (36 atoms, 2 bands): from 2 s (260 irreducible k-points) to 4 s (666 irreducible k-points) on 4 vCPUs (AMD EPYC), summing to 9 s.", "Together these used 11 vCPU-hours."]}}